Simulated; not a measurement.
{"formula": "CaSiN2", "space_group": "Pbca", "property": "refractive index and optical absorption", "method": {"name": "r²SCAN by independent particles, moved to HSE06's gap, without excitons, local fields, phonons or spin–orbit coupling", "program": "dft", "known_error": "In our tests on 54 crystals with direct gaps over 1.2 eV, it missed the refractive index measured below the gap by 3% on average, while Abbe numbers were about a quarter too high, and absorption near the edge was often only half the measured."}, "notes": ["The remaining notes are on the crystal's structure and ground state.", "A real form can lie above another if it is made at high pressure or temperature. DFT can also misrank two forms, as r²SCAN puts rutile above anatase, and hcp Co above bcc.", "The gap in r²SCAN is typically 20 to 30% too narrow, by our tests."], "values": {"refractive_index_at_long_wavelengths": 2.1, "electronic_permittivity": 4.39, "refractive_index_at_589_nm": 2.15, "refractive_index_at_589_nm_by_polarisation": {"along a": 2.16, "along b": 2.14, "along c": 2.14}, "birefringence_at_long_wavelengths": 0.014, "birefringence_at_589_nm": 0.016, "abbe_number": 31, "onset_of_direct_absorption_at_1_per_μm_eV": 4.89, "onset_above_band_gap_eV": 0.15, "onset_of_direct_absorption_at_10_per_μm_eV": 5.09, "direct_absorption_at_589_nm_per_μm": 0, "efficiency_of_an_ideal_solar_cell_0.5_μm_thick_by_direct_absorption_percent": 0.0}, "structure": {"cell": {"a": 5.121, "b": 10.196, "c": 14.788}, "sites": [["Ca", "8c", 0.1521, 0.2257, 0.1875], ["Ca", "8c", 0.241, 0.509, 0.5651], ["Si", "8c", 0.1837, 0.23, 0.4373], ["Si", "8c", 0.2272, 0.5163, 0.812], ["N", "8c", 0.0949, 0.5232, 0.2156], ["N", "8c", 0.1486, 0.7231, 0.0354], ["N", "8c", 0.1953, 0.5732, 0.4091], ["N", "8c", 0.2234, 0.1799, 0.8382]], "relaxed_in": "r²SCAN", "starting_structure": "a measured one from the Crystallography Open Database"}, "measured": ["The measured optical gap is 4.5 eV, at an unstated temperature, by diffuse reflectance, taken here to be of the form with space group Pbca (quoted by Mohn et al., Journal of Chemical Theory and Computation, 2026).", "A measured optical gap includes the effect of vibrations, which usually narrow it, by as much as 1 eV in the widest gaps. The exciton's binding lowers it too, and only some calculations include that. It can lie above a calculated one where the gap is indirect or forbidden, or where it is read from a Tauc plot, which depends on the kind of transition that is assumed."], "ground_state": {"method": "r²SCAN", "program": "dft", "energy_above_hull_meV_per_atom": 14, "magnetic_order": "none"}, "notes_on_the_results": {"notes": ["Every transition is moved up by 0.73 eV, which makes the least direct gap 4.75 eV, as in HSE06. That is also its band gap.", "The transition across r²SCAN's least direct gap, at Γ, is forbidden or nearly so: its Kane energy 2|p|²/m is under 0.01 eV. The first transition at that point whose mean Kane energy is 1 eV or more lies 0.54 eV higher.", "Some polarisation reaches 1 per μm at 4.86 eV, and at 4.97 eV all of them do, a spread of 0.11 eV. By axis, it is first reached at 4.86 eV along a, 4.97 eV along b and 4.97 eV along c.", "Up to 12 eV, the mean ε₂, smoothed, has a peak of 5.8 at 8.4 eV.", "The onsets share the error of HSE06's gap. In our tests on crystals other than halides to which it gave 4 to 6 eV, HSE06 missed 14 measured band gaps by 0.4 eV on average, nearly always too narrow, and 28 edges of absorption by as much, either way.", "The remaining notes are on the crystal's structure and ground state.", "The crystal lies 14 meV per atom above another structure of this formula, one from our own calculations in space group P2_12_12_1."]}, "run_times": {"this_property": ["HSE06 single point with band energies (64 atoms, 8 k-points, bands at 5 k-points): 73 s on 32 vCPUs (AMD EPYC).", "r²SCAN single point with independent-particle optics, 2 runs (64 atoms, 30 k-points): 40 s (1 k-point for the optics, 183 empty bands) and 19 min (253 empty bands) on 16 vCPUs (AMD EPYC).", "Together these used 5.8 vCPU-hours."]}}